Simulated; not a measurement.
{"formula": "InGa3N4", "space_group": "P-43m", "property": "electronic permittivity and Born charges", "method": {"name": "HSE06 perturbation theory, with the ions held, on the structure from r²SCAN", "program": "dft", "known_error": "In our tests of HSE06 on 19 crystals without moments, the electronic permittivity was typically 2% from the measured one, and at worst 35% too low."}, "notes": ["The indices and the reflectance, at normal incidence, hold well below the gap and above the vibrations, and the polarisability is by Clausius and Mossotti's relation.", "Tensors have x along a and y in the plane of a and b, and a Born tensor is that of the atom at its site's listed position, with a row for each direction of the field.", "The structure's stability wasn't tested in HSE06.", "The remaining notes are on the crystal's structure and ground state.", "The gap in r²SCAN is typically 20 to 30% too narrow, by our tests."], "caution": "Some of these results are doubtful; see the notes after them.", "values": {"electronic_permittivity": 5.63, "refractive_index": 2.37, "principal_refractive_indices": [2.374, 2.374, 2.374], "birefringence": 0.0, "reflectance_below_the_gap": 0.166, "electronic_polarisability_Å3_per_formula_unit": 14.3, "electronic_permittivity_tensor": [[5.63, 0, 0], [0, 5.63, 0], [0, 0, 5.63]], "born_charges_e": [{"site": "In", "mean": 2.77}, {"site": "Ga", "mean": 2.75, "tensor": [[2.86, 0, 0], [0, 2.7, 0], [0, 0, 2.7]]}, {"site": "N", "mean": -2.76, "tensor": [[-2.76, 0.08, 0.08], [0.08, -2.76, 0.08], [0.08, 0.08, -2.76]]}]}, "structure": {"cell": {"a": 4.623}, "sites": [["In", "1a", 0, 0, 0], ["Ga", "3c", 0, 0.5, 0.5], ["N", "4e", 0.2645, 0.2645, 0.2645]], "relaxed_in": "r²SCAN", "starting_structure": "a calculated one from the Alexandria database"}, "ground_state": {"method": "r²SCAN", "program": "dft", "energy_above_hull_meV_per_atom": 55, "magnetic_order": "none"}, "notes_on_the_results": {"notes": ["Where the gap without exact exchange is narrow or closed, as it is here, HSE06's electronic permittivity can be far off."]}, "run_times": {"this_property": ["HSE06 single point (8 atoms, 5×5×5 k-mesh): 9 s on 16 vCPUs (AMD EPYC).", "HSE06 DFPT permittivity and Born charges with their ground state (8 atoms, 5×5×5 k-mesh, 6×6×6 k-mesh for the field's response in a reduced basis, 3×3×3 k-mesh for the exact exchange in that response): 2.5 min on 16 vCPUs (AMD EPYC).", "Together these used 43 vCPU-minutes."]}}